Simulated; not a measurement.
{"formula": "CaWF5", "space_group": "P2_1/c", "property": "orbital make-up of the electronic states", "method": {"name": "r²SCAN+U (U = 3 eV on W), with Löwdin's projections of the states", "program": "our DFT code", "known_error": "In our tests on eleven compounds of Cr to Ni, VASP's U, which acts on other orbitals than our DFT code's, gave the d states 1 to 9 points more of the valence edge, in one made the lowest empty state another band's, and moved the d states' centre up by up to 0.4 eV and the anion's p down by up to 0.6 in the five where those were compared, while another choice of orbitals often changes a share by 10 to 60% of itself."}, "notes": ["Our DFT code projects the states on free atoms' orbitals, made orthogonal by Löwdin's method, and our own script averages over energy, so counts and shares are approximate.", "A shell's centre is the mean energy of the middle 80% of its filled states, over all its element's atoms, and its marks are the means around their 10% and 90% points. Its count includes its share of the bonds, so a formally empty shell has one too.", "What a shell has below the lowest energy that is counted, as in the 2s bands of N, O and F, is left out, so its count can be short.", "Energies are from the valence-band top, and states are counted down to −12 eV. A shell may have gaps between its marks, so its centre is a mean and needn't be a level. Weight in a distant band can pull a mark far out, and the centre too.", "The U lowers the filled states of the shell that it acts on and raises the empty ones, so these figures depend on its size.", "The shares of the highest filled and the lowest empty state are means over any states that are degenerate with them. Those within 0.3 eV can differ, since a flatter band nearby can outweigh that state.", "The empty d shell of Ca is projected on for the shares, and not for the counts.", "The d shell of Ca is wide enough to take in part of the neighbours' states, so its weight in the filled states can be too high.", "These states are calculated without spin–orbit coupling, which would split W 5d.", "The remaining notes are on the crystal's structure and ground state.", "The gap in r²SCAN+U may be too narrow, but a U on Mo or W can also open a gap in a crystal that is really a metal.", "The magnetic orders were compared without spin–orbit coupling, which is strong on W, and can change which is lowest.", "r²SCAN+U can choose the wrong magnetic order, or give one to a crystal that really has none."], "caution": "Some of these results are doubtful; see the notes after them.", "values": {"filled_shells": {"W 5d": {"electrons_per_atom": 3.8, "centre_eV": -2.66, "lower_mark_eV": -7.0, "upper_mark_eV": -0.1}, "F 2p": {"electrons_per_atom": 5.7, "centre_eV": -5.24, "lower_mark_eV": -6.9, "upper_mark_eV": -4.0}}, "shares_within_0.3_eV_of_the_valence_band_top_percent": {"W 5d": 70, "F 2p": 27, "Ca 3d": 1, "the rest": 2}, "shares_within_0.3_eV_of_the_conduction_band_bottom_percent": {"W 5d": 14, "F 2p": 3, "Ca 3d": 2, "the rest": 81}, "shares_of_the_highest_filled_state_percent": {"W 5d": 69, "F 2p": 29, "the rest": 2}, "shares_of_the_lowest_empty_state_percent": {"W 5d": 12, "Ca 3d": 2, "F 2p": 2, "the rest": 85}, "other_spins_edge_below_the_valence_band_top_eV": 3.75, "other_spins_edge_above_the_conduction_band_bottom_eV": 0.29, "top_and_bottom_have_opposite_spins": false}, "structure": {"cell": {"a": 5.498, "b": 10.861, "c": 7.68, "beta": 109.31}, "sites": [["Ca", "4e", 0.0307, 0.0161, 0.2543], ["W", "4e", 0.3903, 0.246, 0.6014], ["F", "4e", 0.0935, 0.1151, 0.5524], ["F", "4e", 0.1433, 0.1048, 0.0017], ["F", "4e", 0.3061, 0.6374, 0.3529], ["F", "4e", 0.3696, 0.1734, 0.3446], ["F", "4e", 0.3743, 0.6, 0.8001]], "relaxed_in": "r²SCAN+U (U = 3 eV on W)", "starting_structure": "a calculated one from the Materials Project"}, "ground_state": {"method": "r²SCAN+U", "program": "our DFT code", "energy_above_hull_meV_per_atom": 56, "magnetic_order": "ferromagnetic", "kind_of_order_is_decided_in_this_method": false}, "notes_on_the_results": {"notes": ["The rest of the states lies in shells that aren't named, such as most elements' outer s, or in no orbital, as between the atoms. At the conduction-band bottom it is so large that the named shells are a poor description. Most metals' empty p shells aren't projected on, so their neighbours' counts and shares take in part of that weight.", "The remaining notes are on the crystal's structure and ground state.", "Another structure of this formula, one from the Materials Project in space group C2/c, lies 7 meV per atom below the crystal.", "The lowest calculated mixture of competing phases rests on the fitted energy of W, with which that metal's compounds are usually off by 0.1 eV for each of its atoms, and seldom by over 0.3. Alloys and other metal-rich compounds of W are left out in r²SCAN+U, and one of them might lower the mixture.", "The magnetic order is undecided, since the lowest states are too close to rank with confidence.", "The gap depends on the order: in r²SCAN+U and on the same k-points, another state, with opposed spins and no net moment, has a gap that is 0.15 eV wider."]}, "run_times": {"this_property": ["Our DFT code, r²SCAN+U single point with density of states, 2 runs (28 atoms, 60 k-points, 440-point k-mesh for the density of states, spin-polarised): 77 s to 3.3 min each on 16 vCPUs.", "Of these, the runs added for the analysis of the shells (methods run: r²SCAN+U) used 21 vCPU-minutes.", "Of these, the runs added for the analysis of the band edges (methods run: r²SCAN+U) used 53 vCPU-minutes.", "A calculation may also rest on runs that weren't added for it."]}}